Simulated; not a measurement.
{"material": "amorphous Ge₄₂S₃₅Se₂₃", "nominal_atomic_percent": {"Ge": 42.0, "S": 35.0, "Se": 23.0}, "how_its_cells_were_made": "A learned potential (a NEP) cooled 6 melts of about 100 atoms (starting temperature 1200 K) at 0.7 K/ps, under 0.3 GPa, and another, PET-MAD, annealed them. VASP, in r²SCAN+rVV10 without spin, then relaxed each glass's atoms and volume at 0 K. The melts were cooled under a load, which was chosen to bring six trial glasses near their measured densities. So fast a quench leaves more disorder than a real glass has, and the composition may really crystallise or unmix.", "cell": "Number 4 of 6. One cell's values scatter about the glass's.", "atoms_in_the_cell": {"Ge": 42, "S": 35, "Se": 23}, "structure": {"method": "A learned potential's quench, last relaxed in r²SCAN+rVV10 by our DFT code.", "cubic_cell_side_angstrom": 13.713, "positions_angstrom": {"Ge": [[3.48, 2.73, 6.89], [1.84, 9.8, 7.26], [10.93, 4.53, 7.97], [3.99, 9.33, 0.2], [5.17, 10.16, 3.51], [8.34, 13.25, 1.06], [12.31, 5.37, 0.91], [11.32, 13.35, 2.49], [10.43, 1.85, 13.06], [1.15, 5.43, 8.0], [10.84, 3.54, 4.28], [0.81, 9.17, 11.48], [9.99, 7.03, 10.4], [12.9, 7.73, 5.28], [0.66, 2.18, 4.96], [4.42, 7.22, 5.8], [9.3, 9.97, 0.88], [1.1, 12.9, 6.8], [8.61, 10.51, 10.94], [9.12, 0.19, 10.29], [2.6, 9.73, 9.7], [8.05, 6.03, 9.12], [2.13, 9.36, 4.61], [13.44, 5.53, 4.08], [6.13, 9.2, 8.96], [9.98, 12.23, 8.04], [4.13, 2.81, 0.36], [2.46, 0.84, 3.93], [7.75, 2.77, 1.47], [3.58, 6.34, 8.16], [1.45, 12.67, 12.94], [10.22, 10.37, 4.74], [7.46, 12.62, 4.91], [4.97, 4.6, 9.22], [3.69, 2.9, 10.43], [2.61, 1.01, 1.37], [11.95, 4.22, 11.25], [6.36, 8.21, 2.41], [12.39, 7.62, 11.67], [3.28, 13.09, 10.06], [5.71, 4.54, 2.73], [0.57, 8.3, 1.27]], "S": [[3.62, 4.17, 2.29], [13.62, 9.44, 4.02], [9.26, 10.2, 8.77], [1.28, 13.61, 10.89], [7.0, 7.41, 7.73], [12.49, 2.45, 12.58], [12.15, 4.2, 6.15], [2.65, 7.14, 4.42], [4.18, 1.29, 5.32], [0.04, 11.17, 7.68], [5.09, 7.38, 0.82], [3.98, 11.12, 10.89], [8.99, 0.01, 3.13], [8.99, 2.13, 11.38], [10.45, 13.36, 0.05], [11.39, 6.58, 8.62], [12.89, 2.56, 3.37], [10.08, 5.2, 11.9], [6.85, 4.69, 0.79], [4.03, 7.9, 9.77], [5.53, 3.43, 7.34], [12.1, 7.73, 0.31], [13.64, 5.65, 11.47], [6.61, 5.08, 10.59], [5.56, 12.33, 3.55], [0.16, 10.85, 12.88], [7.71, 12.51, 11.35], [9.95, 3.0, 1.18], [6.87, 1.01, 0.36], [7.46, 11.22, 0.87], [11.95, 3.1, 9.34], [3.12, 10.09, 2.54], [2.21, 2.42, 8.78], [8.04, 10.37, 4.71], [11.27, 5.67, 3.14]], "Se": [[5.0, 9.56, 5.83], [4.99, 0.91, 10.7], [11.29, 13.01, 9.88], [6.36, 6.44, 4.19], [10.61, 8.33, 5.77], [1.96, 4.22, 5.69], [3.33, 12.8, 7.71], [2.22, 7.84, 12.94], [7.03, 2.78, 3.71], [0.34, 0.3, 0.83], [10.41, 10.1, 12.48], [7.07, 8.8, 11.27], [8.66, 4.19, 7.65], [13.47, 1.14, 6.91], [0.35, 7.85, 7.54], [2.55, 3.68, 12.35], [8.67, 7.89, 1.78], [1.48, 12.45, 4.51], [3.58, 12.79, 0.22], [0.89, 5.89, 1.84], [8.34, 0.24, 8.05], [11.03, 12.32, 5.86], [11.1, 10.71, 2.37]]}}, "density": {"method": "The volume that VASP's r²SCAN+rVV10 gave after the learned potential's quench.", "known_error": "It was about 4% under the measured density in 32 chalcogenide glasses and films.", "g_per_cm3": 3.86}, "thermal_conductivity": {"method": "Calculated by the harmonic theory of Allen and Feldman, in r²SCAN+rVV10 without spin, by our plane-wave PAW DFT code. That relaxed the cell's atoms again at its volume, to 0.003 eV/Å, and found its force constants by perturbation theory, at 300 eV and Γ. They were interpolated to 4×4×4 wavevectors. The long-ranged forces of the Born charges are left out in this cell, where the filled and empty levels at that k-point, which may be a defect's, lie within 0.5 eV, and the levels there are smeared by 0.05 eV. A mode's diffusivity sums its couplings to the others by the heat flux, and we gave that sum's delta function a Gaussian's standard deviation of 0.52 meV, which is four spacings of the lower half of the modes. The modes have Bose–Einstein statistics, and the structure is frozen at every temperature. Anharmonicity, the long free paths of sound waves, any electrons' heat and a film's interfaces are left out.", "known_error": "It usually reads low, and it failed its check on changes. For about 35 chalcogenide glasses and films at room temperature, it gave a median of about 0.75 of the measured value, and 0.6 to 1.15 for eight in ten. Most bulk selenides read about 0.7, as did Ge₂Sb₂Te₅, the best-measured film, while one laboratory's films and two Te-rich glasses mostly read high. It followed the changes among bulk Ge–Ga–Se glasses, but among like tellurides it did worse than assuming none. Other temperatures are unchecked, and many such glasses soften or crystallise below 600 K.", "at_300_k_w_per_m_k": 0.205, "along_x_y_and_z_at_300_k_w_per_m_k": [0.175, 0.225, 0.216], "by_temperature_w_per_m_k": {"100 K": 0.176, "150 K": 0.192, "200 K": 0.199, "250 K": 0.203, "300 K": 0.205, "400 K": 0.208, "500 K": 0.209, "600 K": 0.209}}, "run_times": ["r²SCAN+rVV10 relaxation, perturbation theory and Allen–Feldman sums in our DFT code (100 atoms): 639 s on 16 vCPUs (AMD EPYC)."]}